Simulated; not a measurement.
{"formula": "Sr3Nb2O8", "space_group": "R-3m", "property": "surface energy and band edges", "of": {"face": "(0 1 -1 2)", "termination": "O, with SrO at 0.42 Å beneath it as cut"}, "method": {"name": "r²SCAN on a slab, with HSE06 for the band edges that are marked so", "program": "dft", "known_error": "In our tests on ten faces, ionisation energies were on average 0.4 eV off in HSE06 and 0.8 in r²SCAN, and up to 1.1 and 1.7 too low (MgO), and seven faces' affinities 0.3 and 0.4 eV off on average, and up to 0.9 and 1.2; the surface energy is untested."}, "notes": ["The band edges are the crystal's own, and leave out the face's states in the gap.", "The slab is bare and stoichiometric. A learned potential (PET-OMat) chose its cut and starting positions, from which r²SCAN relaxed it, with its middle held. A reconstruction may have been missed.", "The remaining notes are on the crystal's structure and ground state.", "In a wide-gap oxide of Ti, V, Nb, Ta, Mo or W, the gap in r²SCAN is typically 0 to 15% below the measured edge of absorption, by our tests."], "caution": "Some of these results are doubtful; see the notes after them.", "structure": {"cell": {"a": 5.927, "c": 20.098}, "sites": [["Sr", "3a", 0, 0, 0], ["Sr", "6c", 0, 0, 0.1945], ["Nb", "6c", 0, 0, 0.404], ["O", "6c", 0, 0, 0.3131], ["O", "18h", 0.1629, 0.8371, 0.1008]], "relaxed_in": "r²SCAN", "starting_structure": "a calculated one from the Alexandria database", "slab": {"atoms": 65, "thickness_A": 22.9, "surface_cell": {"a": 5.93, "b": 7.52, "gamma": 90.0}}}, "values": {"surface_energy_J_per_m2": 0.84, "ionisation_energy_eV": 6.17, "electron_affinity_eV": 1.21, "ionisation_energy_hse06_eV": 6.89, "electron_affinity_hse06_eV": 1.07, "gap_at_face_eV": 4.32, "filled_surface_states_above_valence_top_eV": 0.26, "empty_surface_states_below_conduction_bottom_eV": 0.37, "tensile_surface_stress_averaged_over_directions_N_per_m": 1.6, "outer_atoms_move_out_from_slab_middle_A": {"O": 0.25}}, "ground_state": {"method": "r²SCAN", "program": "dft", "energy_above_hull_meV_per_atom": 62, "magnetic_order": "none"}, "notes_on_the_results": {"notes": ["Relaxing moves O atoms by up to 1.1 Å, so the values are of a face that has rearranged, and may no longer end as it was cut.", "Relaxed in a learned potential, the crystal itself gains a little by distorting, which may have lowered this surface energy by up to 0.08 J/m².", "The cut breaks 22.4 Sr–O (2.38 to 3.06 Å) bonds per nm², besides 4.5 Sr–O (3.45 Å) contacts, for the two new faces together.", "Another cut of this face, which the learned potential puts about as low or lower, wasn't calculated to the end or failed a check."]}, "run_times": {"this_property": ["The learned potential PET-OMat, first guess at the structure, which DFT may not use (13 atoms): 10 s on 4 vCPUs (AMD EPYC).", "The learned potential PET-OMat, screening and relaxations of candidate slabs, 4 runs (at most 128 atoms): from 4.2 min (1 face) to 11 min (14 faces) on 16 vCPUs (AMD EPYC), summing to 26 min.", "r²SCAN relaxation in a fixed cell (52 atoms, 9 k-points, cell with vacuum, 7 steps): 53 s on 16 vCPUs (Intel Xeon).", "r²SCAN single point, 2 runs: 5 s (13 atoms, 64 k-points) and 64 s (52 atoms, 8 k-points, cell with vacuum) on 4 vCPUs.", "r²SCAN relaxation in a fixed cell, 7 runs (9 k-points, cell with vacuum): from 10 s (26 atoms, 6 steps) to 52 s (78 atoms, 8 steps) on 16 vCPUs (AMD EPYC), summing to 3.3 min.", "r²SCAN single point, 6 runs (cell with vacuum): from 15 s (52 atoms, 9 k-points) to 39 s (78 atoms, 8 k-points) on 16 vCPUs (AMD EPYC), summing to 2.4 min.", "r²SCAN single point, 6 runs: from 10 s (13 atoms, 4×4×4 k-mesh) to 34 s (39 atoms, 6 k-points, cell with vacuum) on 4 vCPUs (AMD EPYC), summing to 2.1 min.", "r²SCAN single point with band energies, 4 runs (cell with vacuum): from 18 s (39 atoms, 16 k-points, bands at 12 k-points) to 66 s (78 atoms, 8 k-points, bands at 18 k-points) on 16 vCPUs (AMD EPYC), summing to 3.5 min.", "r²SCAN single point with band energies, 2 runs (13 atoms, bands at 1 k-point): 7 s (25 k-points) and 8 s (36 k-points) on 4 vCPUs (AMD EPYC).", "HSE06 single point with band energies (13 atoms, 25 k-points, bands at 2 k-points): 11 s on 16 vCPUs (AMD EPYC).", "HSE06 single point, 3 runs (cell with vacuum): from 21 s (26 atoms, 9 k-points) to 1.9 min (52 atoms, 9 k-points) on 16 vCPUs (AMD EPYC), summing to 2.9 min.", "Together these used 11 vCPU-hours.", "These runs were for 4 cuts of its faces together."]}}